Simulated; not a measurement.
{"formula": "Sr2LaUS6", "space_group": "P2_1/c", "property": "refractive index and optical absorption", "method": {"name": "r²SCAN+rVV10 by independent particles, moved to HSE06's gap, without excitons, local fields, phonons or spin–orbit coupling", "program": "dft", "known_error": "We have no test on magnets, and in our tests on 54 other crystals with direct gaps over 1.2 eV, it missed the refractive index measured below the gap by 3% on average."}, "notes": ["Spin–orbit coupling, which is left out, splits a partly filled f shell, and may change the gap and this spectrum markedly.", "The onsets share the error of HSE06's gap. We have no test on such magnets, and in our tests on four magnetic dioxides of actinides HSE06 missed the measured gap by 0.3 eV on average.", "The remaining notes are on the crystal's structure and ground state.", "A partly filled 5f shell has several states in r²SCAN, and a calculation can end in one that is up to 0.1 eV per atom above the lowest, with another gap and another ranking of the magnetic orders.", "The ground state's moments on uranium are the spins alone, without the orbital moments that spin–orbit coupling brings. The real moments on uranium, and their order, may be quite different, or they may vanish.", "r²SCAN puts the filled 5f levels of uranium too high and the empty ones too low, so the real gap may be much wider than r²SCAN's.", "With spin–orbit coupling a gap in r²SCAN+rVV10 is usually too narrow, so it needn't be nearer the real one than the gap without.", "r²SCAN+rVV10 can choose the wrong magnetic order, or give one to a crystal that really has none."], "caution": "The crystal's structure or ground state is in some doubt; see the notes after the results.", "values": {"refractive_index_at_long_wavelengths": 2.34, "electronic_permittivity": 5.47, "refractive_index_at_589_nm": 2.48, "refractive_index_at_589_nm_by_polarisation": {"at 6° from a": 2.46, "nearly perpendicular to the ab plane": 2.48, "along b": 2.5}, "birefringence_at_long_wavelengths": 0.029, "birefringence_at_589_nm": 0.036, "abbe_number": null, "onset_of_direct_absorption_at_1_per_μm_eV": 3.13, "onset_above_band_gap_eV": 0.51, "onset_of_direct_absorption_at_10_per_μm_eV": 3.44, "direct_absorption_at_589_nm_per_μm": 0, "efficiency_of_an_ideal_solar_cell_0.5_μm_thick_by_direct_absorption_percent": 3.4}, "structure": {"cell": {"a": 6.975, "b": 7.542, "c": 12.352, "beta": 124.11}, "sites": [["Sr", "4e", 0.2791, 0.0832, 0.75], ["La", "2a", 0, 0, 0], ["U", "2d", 0.5, 0, 0.5], ["S", "4e", 0.1348, 0.0471, 0.2624], ["S", "4e", 0.2606, 0.6811, 0.0634], ["S", "4e", 0.3969, 0.2037, 0.0695]], "relaxed_in": "r²SCAN+rVV10", "starting_structure": "a calculated one from the Alexandria database"}, "ground_state": {"method": "r²SCAN+rVV10", "program": "dft", "energy_above_hull_meV_per_atom": 41, "magnetic_order": "antiferromagnetic"}, "notes_on_the_results": {"notes": ["Every transition is moved up by 1.17 eV, which makes the least direct gap 2.62 eV, as in HSE06. That is also its band gap.", "The transition across r²SCAN+rVV10's least direct gap is forbidden or nearly so: its Kane energy 2|p|²/m is under 0.01 eV. The first transition at that point whose mean Kane energy is 1 eV or more lies 2.42 eV higher.", "Direct absorption that is under 1 per μm, but can still matter in a thick piece, begins at the least direct gap of 2.62 eV.", "Some polarisation reaches 1 per μm at 3.11 eV, and at 3.21 eV all of them do, a spread of 0.10 eV. The first polarisation lies perpendicular to the ab plane and the last along b, 90° apart.", "Up to 10 eV, the mean ε₂, smoothed by 0.1 eV, has peaks of 5.2 at 4.0 eV, 9.0 at 5.9 eV and 5.3 at 8.2 eV.", "The mean index rises by 0.1330 from 656 to 486 nm, for an Abbe number of 11.2, which doesn't count, since the crystal absorbs at or near those wavelengths.", "Sunlight (AM1.5G) offers 4.8 mA/cm² above the band gap of 2.62 eV, of which a film 500 nm thick on a mirror, with no reflection at its front, absorbs 1.6. With only the radiative loss of a perfect absorber with that gap, a film's efficiency would be 3.4%.", "In a magnet one shift for all transitions is crude, and those within an ion's own shell, which colour many such crystals, are missing. With uranium, spin–orbit coupling could lower the edge by anything from almost nothing to about 1.2 eV, and no value from this spectrum is corrected for that. If p, d or f levels of uranium form a band edge, spin–orbit coupling mixes them, which can brighten a weak or forbidden transition, though not one that parity forbids, and can shrink the spread between polarisations. r²SCAN+rVV10 misplaces the f levels of La and uranium, so the transitions from or to them are unreliable.", "The remaining notes are on the crystal's structure and ground state.", "The ground state's band edges weren't searched for again with spin–orbit coupling, so its gap with that may be too wide."]}, "run_times": {"this_property": ["HSE06 single point with band energies, 2 runs (40 atoms, 9 k-points, bands at 7 k-points, spin-polarised): 17 to 28 min each on 32 vCPUs (Intel Xeon).", "PBEsol+U single point, 2 runs (40 atoms, 4 k-points, spin-polarised): 86 s to 2.0 min each on 4 vCPUs (Intel Xeon).", "PBEsol+U search for the lowest filling of the orbitals (40 atoms, 4 k-points, spin-polarised, light settings): 88 s on 4 vCPUs (Intel Xeon).", "r²SCAN+rVV10 single point with independent-particle optics, 2 runs (40 atoms, 40 k-points, spin-polarised): 2.1 min (1 k-point for the optics, 196 empty bands) and 75 min (328 empty bands, k·p interpolation between the k-points) on 16 vCPUs (Intel Xeon).", "Together these used 45 vCPU-hours."]}}